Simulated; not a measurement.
{"formula": "Sr2La4Mg2RuO12", "space_group": "I4/mmm", "property": "magnetic ordering temperature, exchange couplings and magnons", "method": {"name": "r²SCAN linear response, with a classical Monte Carlo", "program": "The DFT code and UppASD 6.0.2"}, "notes": ["These values belong to the calculated collinear order, which may well not be the real one, and another order would have others.", "The spins are turned slightly, with all the electrons free to relax, and the energy is mapped on E = −Σ J e·e over pairs of unit vectors, so a positive J favours parallel spins.", "The model leaves out anisotropy, which can hold a collinear order against a small gain.", "The Curie–Weiss temperature is much rougher than an ordering temperature, and can have the wrong sign where couplings compete.", "A coupling's neighbours are the number of such pairs that an atom of its first site has, on average.", "An element's sites are numbered as they come in the structure.", "The remaining notes are on the crystal's structure and ground state.", "Without a U, r²SCAN can turn an insulating oxide or halide with moments into a metal.", "r²SCAN can give a metal moments that are too large, or that the real one lacks, and can choose the wrong order."], "caution": "Some of these results are doubtful; see the notes after them.", "structure": {"cell": {"a": 3.88, "c": 37.847}, "sites": [["Sr", "4e", 0, 0, 0.4518], ["La", "4e", 0, 0, 0.1212], ["La", "4e", 0, 0, 0.2125], ["Mg", "4e", 0, 0, 0.3335], ["Ru", "2a", 0, 0, 0], ["O", "4c", 0, 0.5, 0], ["O", "4e", 0, 0, 0.055], ["O", "4e", 0, 0, 0.2741], ["O", "4e", 0, 0, 0.3899], ["O", "8g", 0, 0.5, 0.1669]], "relaxed_in": "r²SCAN", "starting_structure": "a calculated one from the Alexandria database"}, "values": {"curie_temperature_K": null, "mean_field_temperature_K": null, "curie_weiss_temperature_K": 218, "model_keeps_the_order": false, "magnon_bandwidth_meV": null, "mean_spins_with_what_they_induce_μB": {"Ru": 2.0}, "chief_couplings": [{"pair": "Ru–Ru", "distance_Å": 3.88, "neighbours": 4, "J_meV": 40.1}, {"pair": "Ru–Ru", "distance_Å": 5.49, "neighbours": 4, "J_meV": -11.6}, {"pair": "Ru–Ru", "distance_Å": 7.76, "neighbours": 4, "J_meV": -25.6}, {"pair": "Ru–Ru", "distance_Å": 8.68, "neighbours": 8, "J_meV": 6.7}]}, "ground_state": {"method": "r²SCAN", "program": "dft", "energy_above_hull_meV_per_atom": 51, "magnetic_order": "ferromagnetic", "kind_of_order_is_decided_in_this_method": false}, "notes_on_the_results": {"notes": ["An oxide or a halide without a gap is often a false metal, whose couplings can be far from the real crystal's.", "In this calculation it is a metal. The moment on O1 (0.25 μB) counts as induced, and not as a spin. Induced moments are by Hirshfeld's partitioning.", "All of one atom's couplings add up to: Ru +56.3 meV. The model fades them out between 12 and 24 Å, and each sum is of the faded ones, though the chief couplings are given whole.", "Cooled in UppASD, the model ends in a spiral or canted state, 28 meV per spin below this order. That gain is 49.7% of the cooled state's energy. In that state the Ru–Ru pairs at 3.88 Å that are parallel in this order have a mean cosine of +0.25, and the Ru–Ru pairs at 7.76 Å that are parallel in this order have a mean cosine of −0.88.", "In a classical Monte Carlo (UppASD) the cooled state orders at 152 K, against 428 K in mean field. Since that state isn't the collinear order that was calculated, neither of its temperatures is given as a value. Couplings from small turns may not hold so far from the calculated order, so they suggest only that turning some spins would lower it. In one direction its order has next to no stiffness, since its layers or chains are hardly coupled or since couplings cancel, and a lone layer or chain of such spins never quite orders. So the Monte Carlo's figure is only an estimate: the temperature at which the order spreads across the finite sample that was simulated, or across one of its layers. Whether and where the real crystal orders would depend on its anisotropy and on quantum fluctuations, which are left out. In at least one direction its spins are joined only by pairs over 18 Å apart, whose couplings the model mostly or wholly fades out, so the metal's own may be stronger.", "The response is on a k-mesh of 392 points, with a smearing of 0.1 eV.", "A metal's distant couplings converge slowly. In our test on 142 metals of up to 16 atoms, by the force theorem, a k-mesh 1.5 times as fine, with the couplings faded out by 36 Å, changed the mean-field temperature by a median 1%. It changed those stiffnesses and magnon speeds that we would give as values by a median 3%, and one in ten by over 14%, and it reversed the order's stability against small turns in 9 of the metals.", "The remaining notes are on the crystal's structure and ground state.", "Another structure of this formula, one from the Materials Project in space group P4/nmm, lies 9 meV per atom below the crystal.", "The magnetic order is undecided, since the lowest states are too close to rank with confidence.", "The Ru ions lie on a symmetry axis and, by a rough count from the net moment, may have their d level partly filled, and no run started from a Jahn–Teller distortion that alternates from ion to ion. So r²SCAN could have missed a gap that needs such a distortion, or an order of the orbitals or charges.", "The ground state leaves out spin–orbit coupling, which is strong on Ru, and can change or remove the moments, and with them the order and any gap."]}, "run_times": {"this_property": ["r²SCAN single point (21 atoms, 49 k-points, spin-polarised, light settings): 28 s on 4 vCPUs (Intel Xeon).", "r²SCAN single point with exchange couplings (21 atoms, 392 k-points, spin-polarised): 13 min on 8 vCPUs (Intel Xeon).", "UppASD, classical Heisenberg Monte Carlo temperature scan with the model's ground state (1 spin and 104 couplings per cell, supercells of some thousands of spins): 6.1 min on 2 vCPUs (AMD EPYC).", "Together these used 2.0 vCPU-hours."]}}